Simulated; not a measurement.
{"formula": "MgCd4O5", "space_group": "I-4", "property": "piezoelectric response", "method": {"name": "r²SCAN, from the Berry phases and stresses of strained cells, the Born charges and the vibrations at Γ, at 0 K", "program": "dft", "known_error": "In our tests of r²SCAN on three crystals like wurtzite, d₃₃ was 2 to 20% from the measured one, and a soft crystal's coefficients, or those whose electrons' and atoms' parts largely cancel, can be much further off."}, "notes": ["The coefficients are the independent ones of one domain, in Voigt's notation, with x along a and y in the plane of a and b. e is for a held strain, and d for a free crystal.", "The remaining notes are on the crystal's structure and ground state.", "Another structure of this formula, one from Alexandria in space group I4/m, lies 56 meV per atom below the crystal.", "The gap of an oxide of Zn, Cd, In or tetravalent Sn in r²SCAN is often half the real one."], "structure": {"cell": {"a": 7.83, "c": 4.981}, "sites": [["Mg", "2a", 0, 0, 0], ["Cd", "8g", 0.1029, 0.2948, 0.5019], ["O", "2c", 0, 0.5, 0.25], ["O", "8g", 0.0898, 0.8146, 0.7725]], "relaxed_in": "r²SCAN", "starting_structure": "a calculated one, made by putting other elements into a structure from the Materials Project or the Crystallography Open Database and relaxing it with the learned potential PET-OMat"}, "values": {"largest_longitudinal_e_C_per_m2": 1.02, "largest_longitudinal_d_pC_per_N": 14.0, "largest_shear_d_pC_per_N": 24.6, "size_of_hydrostatic_d_pC_per_N": 0.0, "largest_longitudinal_g_mV_m_per_N": 128, "largest_thickness_coupling_k2_percent": 6.9, "largest_shear_thickness_coupling_k2_percent": 19.9, "largest_clamped_film_e31f_C_per_m2": 1.08, "largest_harvesting_figure_GPa": 12.4, "e_C_per_m2": {"e14": 0.72, "e15": 0.53, "e31": 0.52, "e36": 0.69}, "d_pC_per_N": {"d14": 19.8, "d15": 14.6, "d31": 7.3, "d36": 18.3}, "elastic_constants_GPa": {"C11": 132, "C12": 94.4, "C13": 105, "C33": 125, "C44": 36.2, "C66": 27.1, "C16": 13.5}}, "ground_state": {"method": "r²SCAN", "program": "dft", "energy_above_hull_meV_per_atom": 102, "magnetic_order": "none"}, "notes_on_the_results": {"notes": ["The longitudinal e is largest in size along (x, y, z) = (0.73, 0.37, 0.58), at +1.02 C/m². Of that, −0.69 comes from the electrons with the atoms held, and +1.71 from the atoms' shifts.", "A plate's most nearly longitudinal thickness vibration has a coupling k² of up to 6.9%, with the plate's normal along (x, y, z) = (0.73, 0.37, 0.58). Along it, the static permittivity with the cell held is 9.9, and the stiffness against stretching is 160 GPa. A shear thickness vibration's k² is up to 19.9%, with the normal along (x, y, z) = (0.89, 0.45, 0.00). Its motion is along (x, y, z) = (0.00, 0.00, 1.00), with an e of 0.89 C/m² in size and a stiffness at zero field of 36.2 GPa. The static permittivity along that normal is 10.0.", "In a film that its substrate holds in the plane, the transverse coefficient e₃₁,f, which is the charge on its faces for a stretch in the plane, is up to 1.08 C/m² in size, with the film's normal along (x, y, z) = (0.71, 0.38, 0.59). With that normal, e₃₁,f is −1.08 C/m² for a stretch along (x, y, z) = (−0.34, −0.55, 0.76), against −1.03 for one across that. Of the −1.08, +0.72 comes from the electrons with the atoms held, and −1.80 from the atoms' shifts. The harvesting figure e₃₁,f²/ε is up to 12.4 GPa, with the normal along (x, y, z) = (0.71, 0.38, 0.59), where the film's relative permittivity is 10.6.", "In size, the largest longitudinal d is 14.0 pC/N, along (x, y, z) = (0.73, 0.36, 0.58). The largest voltage coefficient g of a plate with electrodes on its faces, which is d over the free crystal's permittivity, both along its normal, is 128 mV m/N, along (x, y, z) = (0.73, 0.36, 0.58). The largest shear coefficient of any cut is 24.6 pC/N in size, with the field along (x, y, z) = (0.31, 0.95, 0.00), and the shear in the plane normal to the field. The crystal isn't polar, so an equal pressure on all sides gives no polarisation."]}, "run_times": {"this_property": ["r²SCAN DFPT Γ-point phonons, permittivity and Born charges with their ground state (10 atoms, 256 k-points, 12×12×12 k-mesh for the density and further k-points of its own for the field's response): 3.1 min on 16 vCPUs (AMD EPYC).", "r²SCAN single point with Berry-phase polarisation (10 atoms, 9×9×9 k-mesh): 73 s on 4 vCPUs (AMD EPYC).", "r²SCAN single point with Berry-phase polarisation, 4 runs (10 atoms, 9×9×9 k-mesh): 45 s to 4.1 min each on 16 vCPUs, summing to 7.0 min.", "Together these used 2.8 vCPU-hours."]}}